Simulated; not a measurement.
{"formula": "Sb2Se3", "space_group": "P2_1/m", "property": "effective masses", "method": {"name": "r²SCAN+rVV10 without spin–orbit coupling or phonons, as the bare bands' conductivity masses, averaged over each edge's carriers at 300 K", "program": "The DFT code and BoltzTraP2 26.3.1", "known_error": "In our tests against HSE06 with spin–orbit coupling, r²SCAN's mean masses were 8% off for the electrons of 12 semiconductors and 13% off for the holes of nine, which were mostly too light."}, "notes": ["A carrier's mass is the harmonic mean over directions.", "The distance to the next band is the least at one k-point, among the states within 0.1 eV of the edge.", "Spin–orbit coupling on its heavy atoms can change the masses markedly.", "Coordinates of k are in the reciprocal axes of the conventional cell."], "caution": "The crystal's structure or ground state is in some doubt; see the notes after the results.", "values": {"electron_mass_mₑ": 0.21, "electron_masses_by_direction_mₑ": {"along b": 0.14, "at 31° from the normal to the ab plane": 0.21, "at 31° from a": 0.39}, "electron_mass_within_layers_mₑ": 0.17, "electron_density_of_states_mass_mₑ": 0.21, "effective_density_of_conduction_states_at_300_K_per_cm3": 2.4e+18, "conduction_bottom_at": "zone-boundary point k = (0.5, 0, −0.5)", "distance_to_the_next_conduction_band_eV": 0.46, "hole_mass_mₑ": 0.16, "hole_masses_by_direction_mₑ": {"at 7° from the normal to the ab plane": 0.1, "along b": 0.12, "at 7° from a": 2.4}, "hole_mass_within_layers_mₑ": 0.11, "hole_density_of_states_mass_mₑ": 0.41, "effective_density_of_valence_states_at_300_K_per_cm3": 6.5e+18, "valence_top_at": "Γ", "distance_to_the_next_valence_band_eV": 0.33}, "measured": ["Measured on Sb2Se3 (Pnma): electron mass 2.2 m_e."], "structure": {"cell": {"a": 6.317, "b": 3.997, "c": 11.278, "beta": 97.17}, "sites": [["Sb", "2e", 0.18, 0.25, 0.1252], ["Sb", "2e", 0.2367, 0.25, 0.4706], ["Se", "2e", 0.5888, 0.25, 0.3703], ["Se", "2e", 0.7721, 0.25, 0.0504], ["Se", "2e", 0.9334, 0.25, 0.7043]], "relaxed_in": "r²SCAN+rVV10", "starting_structure": "a calculated one from the Open Quantum Materials Database"}, "ground_state": {"method": "r²SCAN+rVV10", "program": "dft", "energy_above_hull_meV_per_atom": 43, "magnetic_order": "none"}, "notes_on_the_results": {"notes": ["The remaining notes are on the crystal's structure and ground state.", "The crystal's relaxation moved far from the starting structure.", "The crystal lies 43 meV per atom above another structure of this formula, a measured one (COD 1537807) in space group Pnma, whose strongest bonds, judged by their lengths, form chains.", "In r²SCAN+rVV10, a gap as narrow as this crystal's is often half the real one, or less."]}, "run_times": {"this_property": ["r²SCAN+rVV10 single point with band energies, 6 runs (10 atoms, 80 k-points): from 7 s (bands at 59 k-points) to 17 s (bands at 320 k-points) on 16 vCPUs (AMD EPYC), summing to 72 s.", "r²SCAN+rVV10 single point with band energies (10 atoms, 80 k-points, bands at 1 k-point): 10 s on 4 vCPUs (AMD EPYC).", "BoltzTraP2, band interpolation and Boltzmann transport (10 atoms, 4 bands, 762 irreducible k-points): 25 s on 4 vCPUs (Intel Xeon).", "Together these used 22 vCPU-minutes."]}}